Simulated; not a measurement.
{"material": "amorphous SiO₂/largely crystalline HfO₂ with an oxide layer of 50% Ba and 50% Tl, at 10.9×10¹⁴ cations/cm²", "family": "thinner and thicker dipole layers between amorphous silica and largely crystalline hafnia", "design": {"dopant": "Tl", "codopant": "Ba", "share": 50, "cations": 12}, "added_cations_1e14_per_cm2": {"Ba": 5.44, "Tl": 5.44}, "method": "Learned potentials made this structure. NEP89 quenched the two films, and PET-MAD relaxed them, and then, with every mass set to 25 u, melted the middle of the stack at 5000 K, held it at 3200 K for 4.5 ps, cooled it to 1400 K in 9 ps and then to 100 K, and relaxed it. r²SCAN at 500 eV (PAW, Γ point, dipole correction) then relaxed it for up to 12 steps, towards 0.12 eV/Å. Atoms tagged 0 stayed where the potentials put them, and those tagged 2 moved as one body. The undoped stacks' and crystalline oxides' values were calculated beforehand in the DFT code, with the same PAW files. A threshold shift is the vacuum step of a blank, which is the same stack with a layer of HfO₂, less this stack's. The blank's layer has as many cations as this one. What HSE06 adds to the blank is taken from a blank with eight. No cell was tested for whether bonds still join the silica to the hafnia.", "check_against_measurements": "At this dose the method failed its check. With La, Al and Y, mean shifts from the blank were 0.37 V off, where predicting no shift gives 0.29, though the three came out in the measured order. From the stack with no layer, which wasn't the check's zero, they were 0.20 V off. The measured values were interpolated or scaled from other doses, and the other elements and quantities are unchecked at this one. No measured shift was compared for Ba. No measured shift was compared for Tl.", "limits": "There is no silicon channel, gate metal or fixed charge, and the layer was put at the interface by hand. The potentials have no explicit long-range electrostatics. PET-MAD's energies favour large dipoles more than r²SCAN's do, so it probably exaggerates differences between layers. The slab's free faces can set its gap. The melt's height is fixed by an assumed volume for each oxide, which the added thickness mostly repeats.", "note": "This is one small glass. Its step scatters from glass to glass by 0.6 to 1.2 V, depending on the layer, so only the mean of many is a prediction. A state's shares are as the DFT code divides it among the atoms, and another division would give other shares.", "zero_of_the_shifts": "The blank only adds HfO₂ to HfO₂, which should shift nothing, yet its vacuum step lies 0.41 ± 0.05 V from that of the stack with no layer, for an unknown cause. So the zero of these shifts is unsure by about that much, and those from the blank were mostly more negative than the measured ones.", "threshold_shift_of_all_cells_V": {"mean": -1.543, "standard_error": 0.081, "cells": 124, "mean_from_the_stack_with_no_layer": -1.138}, "r2SCAN": {"vacuum_step_hafnia_less_silica_eV": 0.828, "slab_gap_eV": 2.663, "highest_filled_state_shares": {"Si": 0.0, "O": 0.67, "Hf": 0.04, "Tl": 0.28, "Ba": 0.0}, "lowest_empty_state_shares": {"Si": 0.05, "O": 0.34, "Hf": 0.02, "Tl": 0.55, "Ba": 0.04}, "threshold_shift_V": -3.055, "largest_force_left_eV_per_angstrom": 0.268, "dopants": {"Ba": {"effective_coordination_number": 5.69, "oxygen_bond_angstrom": 2.733, "share_of_its_oxygens_on_Si": 0.61, "share_of_its_oxygens_on_Hf": 0.39}, "Tl": {"effective_coordination_number": 3.09, "oxygen_bond_angstrom": 2.533, "share_of_its_oxygens_on_Si": 0.25, "share_of_its_oxygens_on_Hf": 0.75}}, "Si_O_Si_bridges": 44, "oxygens_on_one_Si": 8, "O_O_bonds": 0}, "structure_from_the_learned_potentials": {"cell_angstrom": [10.5, 10.5, 31.0], "elements": "Si O O O O O O Si O Si O O Si O Si Si O O O O O O O Si O Si Si Si O Si O O Si O Si O O O Si Si O O O O O O Si Si O O O O O O Si Si O O O O O Si Si O O O O Si O Si O Si O Hf Hf O Hf Hf Hf O O Hf Hf O O Hf Hf O Hf O O O O O O O Hf O Hf Hf O O O Hf O O O O O O Hf O O Hf O O O Hf O O O Hf O O O Hf O Hf O O O O O O O Hf Hf O Hf Hf O O O O O O Tl O Ba Ba Tl O O Tl Ba Ba Tl Tl Ba Ba O O O O Tl", "tags": "000101010101000101100110101010011100000101101001111000110010110010111110122221212221221211212122211112212211221111111222222112211121212112212111111111111111111111111", "positions_angstrom": [[4.192, 7.309, 6.309], [10.113, 2.678, 6.985], [5.676, 0.878, 5.187], [3.964, 7.557, 12.345], [7.445, 2.252, 6.692], [5.198, 7.744, 14.645], [2.158, 2.069, 6.463], [5.678, 9.888, 11.138], [2.629, 6.923, 6.081], [4.24, 3.446, 11.732], [1.363, 6.406, 8.41], [2.188, 6.785, 10.776], [7.486, 5.762, 8.643], [6.693, 7.176, 8.53], [5.198, 10.013, 6.006], [8.24, 0.272, 9.82], [8.448, 8.192, 6.442], [7.602, 5.502, 10.222], [0.25, 9.021, 12.648], [10.499, 6.681, 6.042], [5.989, 3.708, 5.319], [5.834, 3.556, 11.81], [0.082, 7.994, 10.173], [3.377, 1.341, 7.259], [10.373, 1.081, 13.571], [1.363, 6.176, 6.782], [0.789, 10.283, 13.698], [5.959, 2.256, 6.069], [4.402, 0.274, 11.628], [1.162, 3.162, 7.145], [6.44, 9.789, 7.027], [6.041, 4.187, 14.372], [0.786, 6.454, 9.95], [1.414, 1.646, 10.807], [8.837, 1.728, 7.29], [5.156, 6.067, 5.95], [8.263, 9.516, 8.845], [6.666, 4.734, 7.689], [5.213, 7.354, 9.147], [7.724, 6.153, 11.723], [4.788, 8.552, 5.403], [6.775, 0.41, 10.506], [4.644, 6.19, 10.096], [4.737, 2.256, 7.169], [7.789, 2.42, 13.183], [1.644, 3.34, 8.701], [6.424, 5.077, 6.095], [3.75, 0.785, 13.108], [3.582, 2.419, 12.828], [9.224, 10.186, 11.001], [8.627, 7.524, 11.8], [8.926, 6.031, 7.96], [8.643, 1.626, 8.897], [3.774, 10.405, 6.675], [6.887, 3.736, 13.111], [5.446, 7.75, 13.096], [4.245, 7.67, 7.907], [7.83, 5.786, 5.594], [5.169, 8.788, 10.023], [1.404, 4.589, 6.458], [6.291, 6.59, 12.328], [9.741, 8.647, 11.427], [8.938, 6.659, 6.449], [8.978, 0.225, 6.677], [0.92, 9.766, 15.195], [2.813, 1.052, 8.756], [8.082, 4.872, 12.645], [2.345, 2.316, 9.742], [3.702, 3.048, 10.268], [3.602, 6.314, 11.36], [6.165, 9.118, 12.472], [8.029, 9.513, 7.235], [2.554, 1.491, 20.175], [9.6, 1.525, 25.386], [4.353, 9.358, 24.285], [0.854, 7.919, 25.81], [6.102, 1.523, 25.387], [8.289, 2.489, 19.283], [9.6, 6.774, 25.385], [5.014, 1.812, 21.535], [2.602, 8.242, 23.993], [7.85, 9.361, 24.289], [2.602, 6.771, 25.382], [9.562, 9.419, 20.017], [0.848, 5.479, 25.752], [0.852, 4.108, 24.284], [7.795, 9.206, 18.941], [7.846, 5.481, 25.759], [2.784, 5.562, 21.655], [8.537, 8.339, 17.458], [7.853, 2.673, 25.812], [0.781, 1.444, 21.952], [6.102, 2.994, 23.997], [1.172, 6.771, 18.758], [7.853, 7.922, 25.813], [4.351, 7.92, 25.811], [7.85, 4.111, 24.287], [10.025, 1.484, 19.799], [2.128, 4.973, 18.088], [6.134, 3.409, 21.542], [7.838, 9.617, 22.148], [2.602, 2.991, 23.992], [4.35, 2.67, 25.811], [6.098, 0.181, 21.651], [7.847, 0.232, 25.761], [9.59, 0.272, 23.802], [1.221, 3.189, 18.213], [8.694, 3.2, 17.481], [0.854, 2.67, 25.81], [2.597, 0.267, 23.8], [0.599, 7.985, 20.289], [1.019, 6.656, 21.7], [4.304, 9.654, 22.111], [1.023, 2.84, 20.395], [2.417, 4.416, 20.116], [4.013, 8.094, 17.731], [6.558, 3.556, 19.653], [0.852, 9.358, 24.284], [9.6, 8.246, 23.997], [6.097, 0.271, 23.801], [0.848, 0.229, 25.754], [4.352, 4.109, 24.284], [2.598, 5.517, 23.8], [7.718, 1.599, 21.29], [4.448, 4.385, 22.164], [6.102, 6.771, 25.386], [6.096, 5.52, 23.799], [4.39, 8.44, 19.599], [7.88, 0.679, 18.384], [0.723, 9.438, 22.071], [4.352, 0.228, 25.757], [9.682, 4.022, 20.078], [6.103, 8.244, 23.998], [6.348, 7.703, 19.251], [9.589, 5.521, 23.8], [9.707, 5.312, 21.621], [9.57, 0.339, 21.562], [9.601, 2.995, 23.997], [2.602, 1.522, 25.384], [2.428, 0.107, 21.592], [4.351, 5.478, 25.755], [9.315, 6.792, 20.365], [7.896, 4.334, 22.187], [0.876, 4.158, 22.145], [2.303, 0.016, 13.02], [10.499, 5.275, 10.588], [5.714, 9.655, 16.2], [3.97, 4.566, 17.59], [9.3, 5.846, 17.848], [9.976, 3.022, 11.799], [5.814, 6.218, 17.31], [5.72, 10.046, 19.794], [3.564, 4.9, 12.149], [6.723, 2.559, 16.326], [2.47, 7.832, 15.778], [3.62, 3.978, 15.158], [4.284, 2.037, 18.652], [8.078, 0.33, 14.122], [10.487, 1.057, 17.182], [2.267, 9.587, 10.459], [1.696, 5.455, 16.188], [2.392, 9.182, 20.074], [3.929, 6.88, 20.766], [4.523, 0.564, 14.445], [6.649, 6.882, 21.624]]}, "structure_after_r2SCAN": {"cell_angstrom": [10.5, 10.5, 31.0], "elements": "Si O O O O O O Si O Si O O Si O Si Si O O O O O O O Si O Si Si Si O Si O O Si O Si O O O Si Si O O O O O O Si Si O O O O O O Si Si O O O O O Si Si O O O O Si O Si O Si O Hf Hf O Hf Hf Hf O O Hf Hf O O Hf Hf O Hf O O O O O O O Hf O Hf Hf O O O Hf O O O O O O Hf O O Hf O O O Hf O O O Hf O O O Hf O Hf O O O O O O O Hf Hf O Hf Hf O O O O O O Tl O Ba Ba Tl O O Tl Ba Ba Tl Tl Ba Ba O O O O Tl", "tags": "000101010101000101100110101010011100000101101001111000110010110010111110122221212221221211212122211112212211221111111222222112211121212112212111111111111111111111111", "positions_angstrom": [[4.192, 7.309, 6.309], [10.113, 2.678, 6.985], [5.676, 0.878, 5.187], [4.086, 7.482, 12.39], [7.445, 2.252, 6.692], [5.494, 7.682, 14.639], [2.158, 2.069, 6.463], [5.747, 9.849, 11.11], [2.629, 6.923, 6.081], [4.315, 3.399, 11.715], [1.363, 6.406, 8.41], [2.291, 6.782, 10.771], [7.486, 5.762, 8.643], [6.693, 7.176, 8.53], [5.198, 10.013, 6.006], [8.31, 0.272, 9.842], [8.448, 8.192, 6.442], [7.657, 5.478, 10.201], [0.366, 8.955, 12.626], [10.499, 6.681, 6.042], [5.989, 3.708, 5.319], [5.916, 3.445, 11.742], [0.151, 7.935, 10.176], [3.377, 1.341, 7.259], [10.703, 0.837, 13.995], [1.363, 6.176, 6.782], [1.068, 10.009, 13.785], [5.959, 2.256, 6.069], [4.5, 0.256, 11.598], [1.162, 3.162, 7.145], [6.44, 9.789, 7.027], [6.404, 3.685, 14.317], [0.873, 6.411, 9.986], [1.409, 1.664, 10.819], [8.837, 1.728, 7.29], [5.156, 6.067, 5.95], [8.263, 9.516, 8.845], [6.666, 4.734, 7.689], [5.213, 7.354, 9.147], [7.837, 6.058, 11.719], [4.788, 8.552, 5.403], [6.842, 0.374, 10.51], [4.703, 6.167, 10.087], [4.737, 2.256, 7.169], [8.119, 2.242, 12.702], [1.644, 3.34, 8.701], [6.424, 5.077, 6.095], [3.85, 0.733, 13.068], [3.634, 2.372, 12.796], [9.308, 10.108, 10.977], [8.74, 7.432, 11.829], [8.926, 6.031, 7.96], [8.643, 1.626, 8.897], [3.774, 10.405, 6.675], [7.119, 3.481, 12.925], [5.596, 7.673, 13.078], [4.245, 7.67, 7.907], [7.83, 5.786, 5.594], [5.17, 8.788, 9.992], [1.404, 4.589, 6.458], [6.402, 6.484, 12.32], [9.821, 8.581, 11.44], [8.938, 6.659, 6.449], [8.978, 0.225, 6.677], [1.482, 9.264, 15.108], [2.813, 1.052, 8.756], [8.222, 4.758, 12.593], [2.342, 2.322, 9.747], [3.718, 3.028, 10.255], [3.69, 6.279, 11.377], [6.257, 9.033, 12.398], [8.029, 9.513, 7.235], [3.798, 1.131, 20.164], [10.781, 1.154, 25.294], [5.533, 8.988, 24.193], [2.034, 7.548, 25.717], [7.282, 1.152, 25.294], [9.469, 2.254, 19.273], [10.781, 6.404, 25.293], [6.233, 1.497, 21.388], [3.783, 7.871, 23.9], [9.031, 8.99, 24.196], [3.782, 6.4, 25.29], [10.691, 9.117, 19.9], [2.029, 5.108, 25.659], [2.032, 3.737, 24.191], [8.884, 8.967, 18.856], [9.027, 5.11, 25.666], [3.949, 5.188, 21.557], [9.709, 8.258, 17.337], [9.033, 2.302, 25.72], [1.954, 1.059, 21.85], [7.282, 2.623, 23.905], [2.172, 6.531, 18.612], [9.033, 7.552, 25.72], [5.531, 7.549, 25.719], [9.031, 3.74, 24.194], [11.163, 1.165, 19.726], [2.952, 4.64, 18.024], [7.314, 3.124, 21.512], [8.995, 9.252, 22.032], [3.782, 2.62, 23.899], [5.53, 2.299, 25.718], [7.266, -0.157, 21.578], [9.027, -0.139, 25.669], [10.77, -0.099, 23.709], [2.471, 2.656, 18.099], [9.74, 2.946, 17.43], [2.034, 2.299, 25.718], [3.778, -0.104, 23.708], [1.691, 7.666, 20.24], [2.191, 6.282, 21.569], [5.482, 9.298, 22.007], [2.224, 2.432, 20.285], [3.523, 4.098, 19.976], [5.029, 7.919, 17.65], [7.749, 3.327, 19.629], [2.033, 8.987, 24.192], [10.781, 7.875, 23.905], [7.277, -0.1, 23.708], [2.029, -0.142, 25.661], [5.532, 3.738, 24.192], [3.779, 5.146, 23.707], [8.908, 1.252, 21.216], [5.593, 4.022, 22.065], [7.282, 6.401, 25.293], [7.276, 5.149, 23.707], [5.531, 8.095, 19.526], [8.943, 0.459, 18.331], [1.859, 9.059, 21.986], [5.532, -0.142, 25.664], [10.918, 3.734, 19.923], [7.283, 7.874, 23.905], [7.488, 7.408, 19.041], [10.77, 5.15, 23.708], [10.916, 4.952, 21.543], [10.716, 0.003, 21.481], [10.782, 2.625, 23.905], [3.782, 1.151, 25.291], [3.581, -0.289, 21.531], [5.532, 5.107, 25.663], [10.426, 6.475, 20.363], [9.12, 3.964, 22.087], [2.069, 3.774, 22.043], [2.433, -0.063, 12.927], [10.647, 5.213, 10.66], [6.262, 9.457, 16.22], [4.753, 4.72, 17.314], [10.147, 5.636, 17.792], [10.517, 3.143, 12.402], [6.672, 5.98, 16.934], [6.828, 9.738, 19.701], [3.655, 4.852, 12.124], [7.82, 2.215, 16.381], [3.078, 7.393, 15.986], [4.222, 3.093, 15.429], [5.526, 1.705, 18.789], [8.27, 0.185, 13.863], [11.327, 0.557, 17.08], [2.302, 9.579, 10.468], [2.146, 4.981, 16.23], [3.531, 8.817, 20.01], [5.085, 6.515, 20.661], [4.601, 0.574, 14.428], [7.839, 6.568, 21.479]]}, "run_times": ["melt and quench of 2 cells with the learned potential PET-MAD, 64 runs (165 atoms): 3,746 to 5,618 s each on 4 vCPUs (AMD EPYC).", "r²SCAN relaxation, 124 runs (165 atoms): 135 to 843 s each on 16 vCPUs (AMD EPYC, Intel Xeon).", "HSE06 single point, 4 runs (165 atoms): 507 to 550 s each on 16 vCPUs (AMD EPYC)."]}